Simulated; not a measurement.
{"property": "binding energies and charge levels of a defect pair", "host": "monoclinic ZrO₂", "formula": "ZrO2", "space_group": "P2_1/c", "defect": "Ca on a site of Zr next to Cl on a site of O", "symbol": "Ca_Zr–Cl_O", "method": "The defects' values and the gaps are calculated by DFT, and not measured. The main ones are the hybrid HSE06's, with PBE0's and r²SCAN's beside them where those were obtained. The program is the DFT code, a plane-wave PAW code, at 420 eV, with one mean-value k-point in each supercell. In every functional the cell is held at r²SCAN's lattice, and the host's sites and the distances between them are r²SCAN's. At each charge r²SCAN relaxed many starts in the small cell (sites, bonds made or broken, spins and random moves), and the best of those in the main cell. HSE06 then relaxed the best few at the charges that might be stable, with further starts where a carrier might settle on one atom. PBE0, whose gap is wider, relaxed HSE06's lowest states again. Charged cells have Kumagai and Oba's correction (Phys. Rev. B 89, 195205), by our own code, with the static permittivity. Band edges are the perfect crystal's in the same functional, a hybrid's from a coarse mesh plus r²SCAN's change to a fine one, and they aren't shifted to the measured gap. As a check of the size, r²SCAN's lowest structures were relaxed again in the large cell. There is no spin–orbit coupling, dispersion term or vibrational energy. Each run's spin is collinear and fixed. Open shells with no net spin were tried only on dangling bonds in a covalent crystal, or where some moments had turned over by themselves. Holes on separate anions were mostly tried only with parallel spins, so their net spin is undecided.", "known_error": "Against 60 measured levels of pairs, most of them in Si and none a deep one in an oxide, this method's HSE06 missed by 0.09 eV on average and by at most 0.42, so close levels or spins may be in the wrong order, and 14 of the 60 came out metastable or at or beyond a band's edge. Against 18 measured binding energies HSE06 missed by 0.21 eV on average and by at most 0.74, nearly always binding too strongly. Other functionals' values weren't checked against measurements. Levels in wide-gap oxides and nitrides are probably less sure, since they move with the share of exact exchange. The large cell moved about 95% of r²SCAN's levels and bindings by 0.09 eV or less, though it tends to move a layered host's further. Searching 61 defects again, with three times the random moves, found a lower state in HSE06 for 5 of them, by 0.2 to 0.5 eV, and at 7 of 183 stable charges.", "definitions": "The two parts are nearest neighbours of their kinds of site, and an interstitial lies beside its partner or on an atom beside it. A binding energy is the separate parts' energy less the pair's, so it's positive where they attract. At a fixed charge the parts share it in the cheapest way that their counted states allow, which may leave a hole (h⁺) or an electron (e⁻) to the crystal. At a given Fermi level each has its own stable charge, and electrons come and go at that level. A neutral defect is the lowest of its neutral state and its charged ones with their carriers given to the crystal, at the band's edge or self-trapped. Each charge has the lowest sites, shape and spin that were found for it, so a level may join states on unlike sites. Levels are thermodynamic. Stable charges, structures and unlabelled values are HSE06's. A level at or just beyond an edge is of a localised state, and may lie inside the real gap, above all where HSE06's is too narrow. Another functional's values are for the same charges, from its own valence band, and may lie outside its own gap. They're left out where no such state was obtained in it, or its lowest isn't counted. A state isn't counted if a carrier has over 30% of its weight spread on the far half of the atoms, so shallow, hydrogen-like levels are missing, and such a donor or acceptor shows as charged across the gap. Nor is one in which the host breaks down at an extreme charge, by joining its anions with more holes than the parts bring or by further atoms leaving their sites, though most that have a milder charge's shape do count, as do most pairs with v_O at +2. Such states weren't searched in full. A state's energy is its cell's less the perfect cell's, with its electrons exchanged at the valence band's top and no reservoir for its atoms. Its nearest atoms are in Å from its middle. An atom's moment is the spin in its share of the cell, which can be a neighbour's dangling bond's. A small v is a vacancy.", "notes_with_values_in_HSE06_unless_they_name_another_method": ["Some of these results are doubtful; see the notes after them."], "band_gap_eV": {"HSE06": 5.21, "PBE0": 5.97, "r2SCAN": 4.16}, "binding_energies": {"at_fixed_charge": [{"reaction": "Ca_Zr(0) + Cl_O(+3) → Ca_Zr–Cl_O(+3)", "doubt": "Undecided, since in HSE06 it would move by -0.6 eV with the rearranged states that aren't counted.", "binding_eV": {"HSE06": 0.87, "PBE0": 0.87, "r2SCAN": 0.84, "r2SCAN_in_the_large_cell": 0.82}}, {"reaction": "Ca_Zr(0) + Cl_O(+2) → Ca_Zr–Cl_O(+2)", "doubt": "Undecided, since in HSE06 it would move by -0.5 eV with the rearranged states that aren't counted.", "binding_eV": {"HSE06": 1.09, "r2SCAN": 1.01}}, {"reaction": "Ca_Zr(0) + Cl_O(+1) → Ca_Zr–Cl_O(+1)", "binding_eV": {"HSE06": 0.87, "PBE0": 0.88, "r2SCAN": 0.91, "r2SCAN_in_the_large_cell": 0.93}}, {"reaction": "Ca_Zr(-2) + Cl_O(+1) → Ca_Zr–Cl_O(-1)", "binding_eV": {"HSE06": 0.95, "PBE0": 0.95, "r2SCAN": 0.94, "r2SCAN_in_the_large_cell": 0.96}}, {"reaction": "Ca_Zr(-2) + Cl_O(0) → Ca_Zr–Cl_O(-2)", "binding_eV": {"HSE06": 0.75, "PBE0": 0.76}}], "by_fermi_level_in_HSE06": [{"fermi_level": "the host's own trapped hole's", "reaction": "Ca_Zr(0) + Cl_O(+3) → Ca_Zr–Cl_O(+3)", "doubt": "Undecided, since in HSE06 it would move by -1.5 eV with the rearranged states that aren't counted.", "binding_eV": {"HSE06": 0.87}}, {"fermi_level": "mid-gap", "reaction": "Ca_Zr(-2) + Cl_O(+1) → Ca_Zr–Cl_O(-1)", "binding_eV": {"HSE06": 0.95}}, {"fermi_level": "the conduction band's bottom", "reaction": "Ca_Zr(-2) + Cl_O(-1) → Ca_Zr–Cl_O(-2) + e⁻", "binding_eV": {"HSE06": 0.65}}], "between_neutral_defects_in_HSE06": {"binding_eV": {"HSE06": 4.21}, "with_their_carriers_in_the_crystal": []}}, "stable_charges_in_HSE06": [3, 2, 1, -1, -2], "charge_transition_levels": [{"transition": "(+3/+2)", "above_valence_band_eV": {"HSE06": 0.52, "r2SCAN": -0.32}, "below_conduction_band_in_HSE06_eV": 4.69}, {"transition": "(+2/+1)", "above_valence_band_eV": {"HSE06": 0.59, "r2SCAN": -0.11}, "below_conduction_band_in_HSE06_eV": 4.62}, {"transition": "(+1/-1)", "above_valence_band_eV": {"HSE06": 1.22, "PBE0": 1.6, "r2SCAN": 0.47, "r2SCAN_in_the_large_cell": 0.48}, "below_conduction_band_in_HSE06_eV": 3.99}, {"transition": "(-1/-2)", "above_valence_band_eV": {"HSE06": 5.05, "PBE0": 5.46}, "below_conduction_band_in_HSE06_eV": 0.16}], "levels_of_metastable_charges_between": [{"transition": "(+1/0)", "above_valence_band_eV": {"HSE06": 1.51, "r2SCAN": 0.61}, "below_conduction_band_in_HSE06_eV": 3.69}, {"transition": "(0/-1)", "above_valence_band_eV": {"HSE06": 0.92, "r2SCAN": 0.34}, "below_conduction_band_in_HSE06_eV": 4.29}], "parts_alone": {"Ca_Zr": {"stable_charges_in_HSE06": [0, -2], "charge_transition_levels": [{"transition": "(0/-2)", "above_valence_band_eV": {"HSE06": 1.26, "PBE0": 1.64, "r2SCAN": 0.49, "r2SCAN_in_the_large_cell": 0.5}, "below_conduction_band_in_HSE06_eV": 3.95}], "levels_of_metastable_charges_between": [{"transition": "(0/-1)", "above_valence_band_eV": {"HSE06": 1.67, "PBE0": 2.05, "r2SCAN": 0.75, "r2SCAN_in_the_large_cell": 0.77}, "below_conduction_band_in_HSE06_eV": 3.54}, {"transition": "(-1/-2)", "above_valence_band_eV": {"HSE06": 0.85, "PBE0": 1.23, "r2SCAN": 0.23, "r2SCAN_in_the_large_cell": 0.24}, "below_conduction_band_in_HSE06_eV": 4.36}]}, "Cl_O": {"stable_charges_in_HSE06": [3, 1, 0, -1], "charge_transition_levels": [{"transition": "(+3/+1)", "above_valence_band_eV": {"HSE06": 0.55, "PBE0": 0.93, "r2SCAN": -0.18, "r2SCAN_in_the_large_cell": -0.17}, "below_conduction_band_in_HSE06_eV": 4.65}, {"transition": "(+1/0)", "above_valence_band_eV": {"HSE06": 4.86, "PBE0": 5.26, "r2SCAN": 4.05, "r2SCAN_in_the_large_cell": 4.04}, "below_conduction_band_in_HSE06_eV": 0.35}, {"transition": "(0/-1)", "above_valence_band_eV": {"HSE06": 5.1, "PBE0": 5.52, "r2SCAN": 4.22, "r2SCAN_in_the_large_cell": 4.22}, "below_conduction_band_in_HSE06_eV": 0.11}], "levels_of_metastable_charges_between": [{"transition": "(+3/+2)", "above_valence_band_eV": {"HSE06": 0.73, "PBE0": 1.1, "r2SCAN": -0.15, "r2SCAN_in_the_large_cell": -0.14}, "below_conduction_band_in_HSE06_eV": 4.48}, {"transition": "(+2/+1)", "above_valence_band_eV": {"HSE06": 0.37, "PBE0": 0.75, "r2SCAN": -0.22, "r2SCAN_in_the_large_cell": -0.21}, "below_conduction_band_in_HSE06_eV": 4.83}]}}, "states": [{"method": "HSE06", "charge": 3, "stable_for_fermi_levels_eV": [0.0, 0.52], "net_spin_μB": 0, "structure": "One Ca lies on a 7-fold site of Zr, with 6 O at 2.23 to 2.41 Å and 1 Cl at 2.84 Å. One Cl lies between the sites, with 2 O at 1.71 to 2.18 Å, 3 Zr at 2.54 to 2.90 Å and 1 Ca at 2.84 Å. A 3-fold site of O is empty, 2.17 Å from the Ca and 1.53 Å from the Cl. Those two atoms are 2.84 Å apart. Of the host's other atoms, these have drawn together: O–O from 2.80 to 1.45 Å. Of the host's other atoms, these have drawn apart: Zr–O from 2.16 to 3.06 Å.", "energy_eV": {"HSE06": 1858.31}, "of_which_Kumagai_Oba_correction_eV": 0.644, "nearest_atoms": ["Ca 1.07 -1.11 0.44", "Cl -0.27 1.18 -0.58", "O -0.26 0.62 -2.20", "O -0.30 2.53 1.12", "O 1.69 0.44 1.91", "O 2.60 -2.35 -0.67", "O -0.03 -1.97 -1.34", "O 2.10 -2.31 2.13", "O -2.95 0.32 -0.68", "O -0.62 -2.26 1.59", "Zr -2.22 1.59 0.98", "Zr -1.69 -1.01 -1.84", "O 2.26 0.50 -0.88", "O -1.23 0.69 2.56", "O 0.31 3.52 -1.57", "Zr 1.60 1.98 -2.24", "O -0.72 -1.89 2.99"], "next_state_found": {"method": "HSE06", "higher_by_eV": {"HSE06": 0.16}, "net_spin_μB": 0, "structure": "One Cl lies between the sites, with 2 O at 1.62 to 1.63 Å, 1 Ca at 2.48 Å and 3 Zr at 2.67 to 3.09 Å. One Ca lies 0.50 Å from a 7-fold site of Zr, with 6 O at 2.14 to 2.42 Å and 1 Cl at 2.48 Å. A 3-fold site of O is empty, 3.32 Å from the Cl and 2.38 Å from the Ca. Those two atoms are 2.48 Å apart."}}, {"method": "HSE06", "charge": 2, "stable_for_fermi_levels_eV": [0.52, 0.59], "net_spin_μB": 1, "structure": "One Ca lies 0.47 Å from a 7-fold site of Zr, with 6 O at 2.18 to 2.54 Å and 1 Cl at 2.48 Å. One O lies between the sites, with 1 O at 1.31 Å, 2 Zr at 2.43 to 2.60 Å and 1 Ca at 2.54 Å. One Cl lies 0.84 Å from a 3-fold site of O, with 1 Ca at 2.48 Å, 3 Zr at 2.54 to 3.08 Å and 8 O at 2.74 to 3.20 Å. A 3-fold site of O is empty, 2.42 Å from the Ca, 1.65 Å from the O and 2.23 Å from the Cl. Its largest moments, in μB, are 0.53 on O and 0.39 on O.", "energy_eV": {"HSE06": 1858.827}, "of_which_Kumagai_Oba_correction_eV": 0.361, "nearest_atoms": ["Ca 1.37 0.77 -0.03", "O -0.06 -1.13 -0.93", "Cl -1.05 1.20 0.27", "O -0.05 -0.22 -1.87", "O 1.70 2.29 1.50", "O 2.17 2.33 -1.34", "O 2.63 -0.60 -1.20", "O 1.99 -0.48 1.68", "Zr -2.16 -2.01 0.32", "Zr 0.57 -1.55 2.74", "O -1.18 -2.46 2.12", "Zr 1.50 -1.65 -2.72", "O -0.83 -3.43 -0.34", "Zr -2.13 3.49 0.54", "O -0.31 -2.67 -3.01", "Zr -1.81 1.16 -2.33", "O -0.67 0.03 3.25", "O -1.36 2.81 2.47", "O -2.75 -0.49 -1.07", "O -3.10 2.31 -1.23", "O 2.05 -3.10 -1.26", "O -3.12 -0.40 1.60", "O 1.56 -3.07 1.38", "O -3.62 2.18 1.42"], "next_state_found": {"method": "HSE06", "higher_by_eV": {"HSE06": 0.46}, "net_spin_μB": 1, "structure": "One Ca lies 0.38 Å from a 7-fold site of Zr, with 6 O at 2.17 to 2.40 Å and 1 Cl at 2.52 Å. One Cl lies between the sites, with 2 O at 1.67 to 2.13 Å, 1 Ca at 2.52 Å and 3 Zr at 2.61 to 3.13 Å. A 3-fold site of O is empty, 2.34 Å from the Ca and 1.84 Å from the Cl. Those two atoms are 2.52 Å apart. Its largest moments, in μB, are 0.71 on O and 0.14 on Cl."}}, {"method": "HSE06", "charge": 1, "stable_for_fermi_levels_eV": [0.59, 1.22], "net_spin_μB": 0, "structure": "One Ca lies 0.39 Å from a 7-fold site of Zr, with 6 O at 2.20 to 2.39 Å and 1 Cl at 2.48 Å. One O lies between the sites, with 1 O at 1.45 Å, 2 Zr at 2.30 to 2.47 Å and 1 Ca at 2.39 Å. One Cl lies 0.91 Å from a 3-fold site of O, with 1 Ca at 2.48 Å, 3 Zr at 2.52 to 2.97 Å and 8 O at 2.72 to 3.16 Å. A 3-fold site of O is empty, 2.33 Å from the Ca, 1.58 Å from the O and 2.23 Å from the Cl.", "energy_eV": {"HSE06": 1859.419}, "of_which_Kumagai_Oba_correction_eV": 0.095, "nearest_atoms": ["Ca 1.32 0.72 -0.10", "O 0.01 -1.11 -0.88", "Cl -1.07 1.22 0.32", "O 0.04 -0.08 -1.88", "Zr -2.03 -1.97 0.23", "O 2.71 -0.58 -1.20", "O 2.19 2.33 -1.37", "O 1.71 2.29 1.45", "O 2.03 -0.47 1.66", "Zr 1.39 -1.58 -2.65", "O -1.14 -2.42 2.08", "Zr 0.60 -1.53 2.70", "Zr -2.11 3.51 0.50", "O -0.83 -3.50 -0.34", "O -0.33 -2.67 -3.04", "O -1.36 2.86 2.47", "O -0.64 0.05 3.22", "Zr -1.72 1.13 -2.35", "O -3.05 2.31 -1.26", "O -2.73 -0.46 -1.11", "O -3.11 -0.37 1.57", "O 2.05 -3.09 -1.27", "O -3.61 2.22 1.38", "O 1.59 -3.06 1.36", "Zr -2.39 1.14 2.99"], "next_state_found": {"method": "HSE06", "higher_by_eV": {"HSE06": 0.16}, "net_spin_μB": 0, "structure": "One Ca lies 0.38 Å from a 7-fold site of Zr, with 5 O at 2.18 to 2.33 Å and 1 Cl at 2.46 Å. One Cl lies between the sites, with 1 Ca at 2.46 Å, 3 Zr at 2.61 to 2.94 Å and 8 O at 2.72 to 3.12 Å. One O lies between the sites, with 1 O at 1.45 Å and 1 Zr at 2.07 Å. A 3-fold site of O is empty, 2.35 Å from the Ca, 2.08 Å from the Cl and 1.40 Å from the O. A 3-fold site of O is empty, 2.35 Å from the Ca, 1.06 Å from the Cl and 3.70 Å from the O. The two empty sites are 2.85 Å apart."}}, {"method": "HSE06", "charge": 0, "stable_for_fermi_levels_eV": null, "net_spin_μB": 1, "structure": "One Cl lies between the sites, with 8 O at 2.43 to 3.03 Å, 3 Zr at 2.48 to 2.87 Å and 1 Ca at 2.59 Å. One Ca lies on a 7-fold site of Zr, with 6 O at 2.17 to 2.44 Å and 1 Cl at 2.59 Å. A 3-fold site of O is empty, 1.01 Å from the Cl and 2.35 Å from the Ca. Those two atoms are 2.59 Å apart. Its largest moments, in μB, are 0.75 on O and 0.13 on Cl.", "energy_eV": {"HSE06": 1860.933}, "of_which_Kumagai_Oba_correction_eV": 0}, {"method": "HSE06", "charge": -1, "stable_for_fermi_levels_eV": [1.22, 5.05], "net_spin_μB": 0, "structure": "One Ca lies on a 7-fold site of Zr, with 6 O at 2.21 to 2.46 Å and 1 Cl at 2.65 Å. One Cl lies 0.70 Å from a 3-fold site of O, with 2 Zr at 2.43 to 2.45 Å, 9 O at 2.62 to 3.04 Å and 1 Ca at 2.65 Å. Those two atoms are 2.65 Å apart.", "energy_eV": {"HSE06": 1861.855}, "of_which_Kumagai_Oba_correction_eV": 0.071, "nearest_atoms": ["Ca 0.26 -0.20 1.28", "Cl -0.26 0.20 -1.28", "O -0.95 1.53 1.92", "O 1.03 -1.71 2.73", "O -1.68 -1.25 0.80", "O 1.49 1.01 2.92", "O 1.48 -1.78 -0.05", "Zr 0.91 2.31 -1.53", "Zr -2.53 -0.70 -1.00", "O 1.92 1.17 0.09", "O -1.19 -2.22 -1.68", "O 0.10 1.64 -3.55", "O -2.92 0.90 -2.42", "O 2.34 1.00 -2.49"], "next_state_found": {"method": "HSE06", "higher_by_eV": {"HSE06": 0.02}, "net_spin_μB": 0, "structure": "One Ca lies 0.38 Å from a 7-fold site of Zr, with 6 O at 2.19 to 2.57 Å and 1 Cl at 2.44 Å. One Cl lies 0.57 Å from a 3-fold site of O, with 2 Zr at 2.41 to 2.58 Å, 1 Ca at 2.44 Å and 8 O at 2.69 to 3.11 Å. Those two atoms are 2.44 Å apart."}}, {"method": "HSE06", "charge": -2, "stable_for_fermi_levels_eV": [5.05, 5.21], "net_spin_μB": 1, "structure": "One Ca lies on a 7-fold site of Zr, with 6 O at 2.21 to 2.45 Å and 1 Cl at 2.66 Å. One Cl lies 0.72 Å from a 3-fold site of O, with 2 Zr at 2.44 to 2.47 Å, 9 O at 2.62 to 3.06 Å and 1 Ca at 2.66 Å. Those two atoms are 2.66 Å apart. Its largest moments, in μB, are 0.39 on Zr.", "energy_eV": {"HSE06": 1866.904}, "of_which_Kumagai_Oba_correction_eV": 0.262, "nearest_atoms": ["Ca 0.27 -0.19 1.29", "Cl -0.27 0.19 -1.29", "O -0.93 1.54 1.94", "O 1.05 -1.70 2.74", "O -1.66 -1.27 0.83", "O 1.50 1.02 2.93", "O 1.50 -1.77 -0.04", "Zr 0.92 2.31 -1.51", "O 1.93 1.17 0.10", "Zr -2.52 -0.76 -0.96", "O -1.12 -2.25 -1.70", "O 0.12 1.65 -3.54", "O -2.92 0.92 -2.42", "O 2.36 1.01 -2.47"], "next_state_found": {"method": "HSE06", "higher_by_eV": {"HSE06": 0.08}, "net_spin_μB": 1, "structure": "One Cl lies 0.59 Å from a 3-fold site of O, with 2 Zr at 2.42 to 2.58 Å, 1 Ca at 2.45 Å and 8 O at 2.68 to 3.12 Å. One Ca lies 0.34 Å from a 7-fold site of Zr, with 6 O at 2.20 to 2.55 Å and 1 Cl at 2.45 Å. Those two atoms are 2.45 Å apart. Its largest moments, in μB, are 0.38 on Zr."}}, {"method": "HSE06", "charge": -3, "stable_for_fermi_levels_eV": null, "net_spin_μB": 0, "structure": "One Cl lies 0.71 Å from a 3-fold site of O, with 2 Zr at 2.44 to 2.48 Å, 9 O at 2.62 to 3.09 Å and 1 Ca at 2.66 Å. One Ca lies on a 7-fold site of Zr, with 6 O at 2.21 to 2.45 Å and 1 Cl at 2.66 Å. Those two atoms are 2.66 Å apart.", "energy_eV": {"HSE06": 1872.269}, "of_which_Kumagai_Oba_correction_eV": 0.587}], "search": {"charges_tried": [-5, -4, -3, -2, -1, 0, 1, 2, 3, 4, 5, 6, 7], "r2SCAN_relaxations_in_the_small_cell": 852, "r2SCAN_relaxations_in_the_main_cell": 80, "HSE06_relaxations": 45}, "host_crystal": {"lattice": "relaxed in r²SCAN", "primitive_cell_Å": ["5.1540 0.0000 -0.0098", "0.0000 5.2256 0.0000", "-0.8618 0.0000 5.2606"], "atoms_Å": ["Zr 0.9036 0.2201 1.5249", "Zr 3.3885 5.0055 3.7259", "Zr 3.8195 2.8328 1.0956", "Zr 0.4727 2.3927 4.1552", "O -0.1904 3.8812 2.7459", "O 4.4826 1.3444 2.5049", "O 4.0516 1.2684 5.1352", "O 0.2405 3.9572 0.1156", "O 1.6574 0.8734 3.4432", "O 2.6348 4.3522 1.8076", "O 2.2039 3.4861 4.4379", "O 2.0883 1.7394 0.8129"], "static_permittivity_in_r2SCAN_xx_yy_zz": [22.5, 21.0, 16.8], "supercells": {"small": {"atoms": 72, "nearest_image_Å": 9.6}, "main": {"atoms": 144, "nearest_image_Å": 12.5, "matrix": [[-1, -2, -1], [1, -2, 1], [-2, 1, 1]], "k_point": [0.23, -0.23, 0.208]}, "large": {"atoms": 288, "nearest_image_Å": 16}}}, "notes_on_the_results": {"notes_with_values_in_HSE06_unless_they_name_another_method": ["Ca_Zr–Cl_O(+3) has more bonds between the host's anions than at -1, so its further holes may be held by the rearranged host as much as by the defect.", "Ca_Zr–Cl_O(+3) fits a point charge poorly, so its correction may be off by 0.2 eV, by a rough estimate.", "Ca_Zr–Cl_O(+2) has more of the host's atoms off their sites than at -1, so its further carriers may be held by the rearranged host as much as by the defect.", "Ca_Zr–Cl_O(+2) wasn't searched in full, and its shape wasn't carried to further charges.", "Ca_Zr–Cl_O(+1) has more of the host's atoms off their sites than at -1, so its further carriers may be held by the rearranged host as much as by the defect.", "Ca_Zr–Cl_O(+6) has a state in which atoms of the host have joined or left their sites, which isn't counted, whether the host or a guest holds the further holes. It would lie under the less positive charges for a Fermi level below 0.28 eV.", "Ca_Zr(0) has more of the host's atoms off their sites than at -2, so its further carriers may be held by the rearranged host as much as by the defect.", "Ca_Zr(+1) has a state in which atoms of the host have joined or left their sites to take the further holes, which isn't counted. It would lie under the less positive charges for a Fermi level below 0.85 eV.", "Ca_Zr(+2) has a state in which atoms of the host have joined or left their sites to take the further holes, which isn't counted. It would lie under the less positive charges for a Fermi level below 0.83 eV.", "Cl_O(+3) has a state in which atoms of the host have joined or left their sites, which isn't counted, whether the host or a guest holds the further holes. It would lie under the less positive charges for a Fermi level below 0.82 eV. The state that is given lies 0.54 eV above it.", "Cl_O(+5) has a state in which atoms of the host have joined or left their sites, which isn't counted, whether the host or a guest holds the further holes. It would lie under the less positive charges for a Fermi level below 0.39 eV.", "In HSE06 the host traps a hole by itself, 0.17 eV from the band's edge, so a further one that a defect holds no more than 0.05 eV deeper isn't counted."]}, "run_times": ["search of many r²SCAN relaxations, four at a time, in the small cell, 17 runs (72 atoms): 733 to 2,207 s each on 16 vCPUs (AMD EPYC, Intel Xeon).", "r²SCAN relaxation, in the main cell, 89 runs: 39 to 414 s each on 8 vCPUs (AMD EPYC, Intel Xeon).", "HSE06 band edges, in the primitive cell (12 atoms): 15 s on 32 vCPUs (AMD EPYC).", "r²SCAN band edges, in the primitive cell, 2 runs (12 atoms): 4 to 33 s each on 32 vCPUs (AMD EPYC).", "HSE06 relaxation, in the main cell, 46 runs: 6 to 24 s each on one H100.", "r²SCAN relaxation, in the large cell, 7 runs: 4 to 10 s each on one H100.", "PBE0 relaxation, in the main cell, 7 runs: 6 to 11 s each on one H100.", "PBE0 band edges, in the primitive cell (12 atoms): 13 s on 32 vCPUs (AMD EPYC)."]}